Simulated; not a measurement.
{"formula": "Tl3NbO4", "space_group": "Imm2", "property": "band gap", "method": {"name": "HSE06, without phonons or spin–orbit coupling, but for the values that name the coupling", "program": "dft", "known_error": "In our tests on 25 oxides of early transition metals to which it gave 2 to 4 eV, HSE06 missed the measured gap, mostly an edge of absorption, by 0.4 eV on average, and was usually too wide."}, "notes": ["HSE06's band edges were sought on its k-mesh, at points where the ground state's bands lie at or near their edges, and where its own levels pointed to a narrower gap. So a place that symmetry doesn't fix is usually taken from those bands, and is only rough.", "The change that spin–orbit coupling makes to the gap is from HSE06 made self-consistent with it.", "Coordinates of k are in the reciprocal axes of the conventional cell."], "structure": {"cell": {"a": 6.18, "b": 8.409, "c": 6.594}, "sites": [["Tl", "2a", 0, 0, 0], ["Tl", "4d", 0, 0.2308, 0.4632], ["Nb", "2b", 0, 0.5, 0.9524], ["O", "4c", 0.2437, 0, 0.3023], ["O", "4d", 0, 0.3197, 0.1105]], "relaxed_in": "r²SCAN", "starting_structure": "a calculated one, made by putting other elements into a structure from the Materials Project or the Crystallography Open Database and relaxing it with the learned potential PET-OMat"}, "values": {"band_gap_eV": 3.35, "gap_type": "indirect", "valence_top_at": "zone-boundary point k = (0.5, 0.5, 0)", "conduction_bottom_at": "near k = (0.71, 0, 0.14)", "least_direct_gap_eV": 3.82, "least_direct_gap_at": "near k = (0.5, 0.5, 0.28)", "band_gap_with_spin_orbit_eV": 3.22, "least_direct_gap_with_spin_orbit_eV": 3.69}, "ground_state": {"method": "r²SCAN", "program": "dft", "energy_above_hull_meV_per_atom": 0, "band_gap_eV": 2.85, "band_gap_with_spin_orbit_eV": 2.71, "magnetic_order": "none"}, "run_times": {"this_property": ["HSE06 single point with band energies, 2 runs (8 atoms): 8 s (3×3×3 k-mesh, bands at 4 k-points) and 10 s (4×4×4 k-mesh, bands at 3 k-points) on 16 vCPUs (AMD EPYC).", "HSE06+SOC single point with band energies (8 atoms, 3×3×3 k-mesh, bands at 4 k-points): 1.9 min on 16 vCPUs (Intel Xeon).", "Together these used 36 vCPU-minutes."]}}